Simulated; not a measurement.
{"formula": "Na3DyCl6", "space_group": "P2_1/c", "property": "point defect", "of": {"defect": "Yb on Na's site", "site": ["Na", "4e", 0.2077, 0.0882, 0.7418]}, "method": {"name": "r²SCAN+rVV10 supercell at one k-point, searched from several starting structures in PBEsol, corrected for its size, and set against HSE06's band edges", "program": "VASP 6.6.1, with our DFT code for the band edges and the permittivity, and pydefect 0.10.1 for the correction", "known_error": "Levels of a 4f shell weren't checked against measurement, but in r²SCAN Eu's lay 1.1 and 2.9 eV nearer the valence band, in two crystals, than an empirical model of spectra puts them; formation energies were 0.5 eV off for Schottky and Frenkel pairs, nearly all in halides, and a like calculation of neutral oxygen vacancies was 0.8 eV off."}, "notes": ["Each charge's spin was chosen at a k-point that splits degenerate levels, and in PBEsol unless another came close there, so a higher one may be the true one. Only the nearest neighbours are listed, so longer bonds may be left out.", "The remaining notes are on the crystal's structure and ground state.", "Dy is calculated as trivalent, with its 4f electrons held in the core, so their moment and levels are left out. Its PAW file is pslibrary's, regenerated with an added f projector that was set by agreement with VASP.", "The gap in r²SCAN+rVV10 is usually too narrow, but the 4f levels that are left out, above all Pr's and Tb's, can really lie inside a wide gap, and make the real one narrower still."], "caution": "Some of these results are doubtful; see the notes after them.", "structure": {"cell": {"a": 6.7, "b": 7.226, "c": 11.932, "beta": 122.89}, "sites": [["Na", "2a", 0, 0, 0], ["Na", "4e", 0.2077, 0.0882, 0.7418], ["Dy", "2d", 0.5, 0, 0.5], ["Cl", "4e", 0.1114, 0.1802, 0.4313], ["Cl", "4e", 0.2518, 0.6917, 0.4205], ["Cl", "4e", 0.4052, 0.0625, 0.2576]], "relaxed_in": "r²SCAN+rVV10", "starting_structure": "a measured one from the Crystallography Open Database"}, "values": {"stable_charges": null, "transition_levels": null, "formation_energy_with_fermi_level_at_valence_band_top_eV": null, "formation_energy_with_fermi_level_in_mid_gap_eV": null}, "ground_state": {"method": "r²SCAN+rVV10", "program": "our DFT code", "energy_above_hull_meV_per_atom": 7, "magnetic_order_without_4f_moments": "none"}, "notes_on_the_results": {"notes": ["Charges from +2 to −1 were calculated, in a supercell of 60 atoms whose images lie 9.9 Å apart. There, at one mean-value k-point, away from Γ, VASP relaxed 16 defect structures with PBEsol, and then, with r²SCAN+rVV10, the best at each charge that the defect held. A relaxation stops, often at its first step in the second functional, once it is predicted to gain under 4 meV more in the first or 8 meV in the second, and that gain is counted. One that runs out of steps may have up to 50 meV left. The size correction (after Kumagai and Oba) uses a static permittivity taken as 7 to 40 by axis. In our DFT code's perturbation theory with r²SCAN a polar vibration is too near zero in frequency to fix the permittivity, and that vibration is taken as real and very soft. Of two sites it is on the one that is lowest at a charge of +1, by 0.11 eV in PBEsol. Its other charges were started only there, and on another site its levels may differ.", "The band edges are HSE06's, by our DFT code, 6.8 eV apart. Aligned by the mean electrostatic potential, HSE06's valence-band top lies 0.55 eV below r²SCAN+rVV10's, and its conduction-band bottom 0.29 eV above r²SCAN+rVV10's, whose gap is 5.92 eV with the supercell's settings. The 4f electrons of Dy are held in the core, so any band edge, level or trapping that they would bring is left out. Unless it is said below, a deep level stays put while those edges move, so its depth changes by that edge's shift.", "The defect's levels aren't settled, since at a charge of +1 and −1 a run didn't finish or didn't settle.", "The study goes on without counting those runs of the defect, so none of the numbers below is settled. That leaves no calculated state at a charge of +1, though one there may be stable. It may lie far lower, so any formation energy below may be far too high, and any charge beyond those that were calculated is a guess. As the Fermi level rises through the gap, the defect's charge goes from +2 to 0, then −1. (+2/0) isn't settled: at a charge of +1, a state that holds its electron may be missing. Whatever that state's energy, the charges +2 and 0 cross 4.06 eV above the valence-band top and 2.70 eV below the conduction-band bottom. The charge of 0 may not be stable at all, since the state at a charge of +1 may lie lower. (0/−1) lies 6.38 eV above the valence-band top and 0.38 eV below the conduction-band bottom.", "At a charge of 0, with one unpaired electron and 71% of the atoms' spin on one Dy, it has 7 Cl at 2.77 to 2.97 Å, where Na had 6 Cl at 2.79 to 3.15 Å, and lies 0.3 Å off the site. At a charge of +2, with one unpaired electron and 84% of the atoms' spin on one Yb, it has 7 Cl at 2.66 to 2.84 Å, where Na had 6 Cl at 2.79 to 3.15 Å. At a charge of −1, with two unpaired electrons and 79% of the atoms' spin on three Dy, it has 7 Cl at 2.80 to 2.96 Å, where Na had 6 Cl at 2.79 to 3.15 Å, and lies 0.4 Å off the site.", "Formation energy, not settled: −0.10 eV with the Fermi level in mid-gap (−6.87 eV at the valence-band top and 0.88 eV at the conduction-band bottom), under the conditions of growth that favour the defect most, with chemical potentials, counted from the elements at 0 K, of −1.07 eV for Yb and −0.78 eV for Na, in equilibrium with solid DyCl₃ from the Materials Project, solid NaCl from the Materials Project, solid Dy₂Cl₃ (structure by analogy) and solid Yb₈Cl₁₇ from the Materials Project. Where the energy is below zero, the defect would form until it had moved the Fermi level. The competing phases have Dy only as trivalent, so a real phase with another valence could raise the defect's least cost. These energies put the crystal 7 meV per atom above its competing phases of other formulas, which is within the functional's error, so it is taken as level with them, which narrows the chemical potentials' range or fixes them.", "At a charge of −1 the defect can capture a hole from the valence-band top, which frees 6.38 eV. Its luminescence isn't settled, since its levels aren't, so these numbers are only for information. The atoms then move, by 3.1 amu^½ Å in mass-weighted distance, and give 0.64 eV to phonons, so the emission peaks at 5.74 eV. Of that relaxation, 0.43 eV is the correction for the cell's size, mostly for the ions' polarisation beyond it. The motion and its forces are only those within the cell. By the forces that set off that motion, the phonons' mean energy is 26 meV, and so the Huang–Rhys factor is 25. That makes the band 0.30 eV wide at half its height in the cold, and 0.44 eV at 300 K. The two states' parabolas cross 13.0 eV up, which is the classical barrier to capture without light. Any error in HSE06's gap passes into these energies.", "At a charge of +2 and −1 at least one starting structure didn't settle, or rearranged the whole cell, and is left out. Where Yb has a partly filled d or f shell, its levels are less sure, since r²SCAN misplaces such a shell. Spin–orbit coupling is left out, though it is strong in the f shell of Yb."]}, "run_times": {"this_property": ["Our DFT code, r²SCAN single point (20 atoms, 24 k-points): 13 s on 4 vCPUs (Intel Xeon).", "Our DFT code, r²SCAN single point (20 atoms, 90 k-points): 13 s on 16 vCPUs (Intel Xeon).", "Our DFT code, r²SCAN single point with band energies, 2 runs (20 atoms, 24 k-points): 7 s (bands at 51 k-points) and 10 s (bands at 24 k-points) on 16 vCPUs.", "Our DFT code, r²SCAN single point with band energies (20 atoms, 40 k-points, bands at 4 k-points): 23 s on 4 vCPUs (Intel Xeon).", "Our DFT code, HSE06 single point with band energies (20 atoms, 12 k-points, bands at 3 k-points): 85 s on 16 vCPUs (Intel Xeon).", "Our DFT code, r²SCAN DFPT Γ-point phonons, permittivity and Born charges with their ground state (20 atoms, 24 k-points, 96-point k-mesh for the field's response in a reduced basis): 10 min on 16 vCPUs (Intel Xeon).", "pydefect, finite-size charge corrections, 14 runs: 2 to 4 s each on 4 vCPUs, summing to 35 s.", "Its runs, timed or not, include those on the perfect crystal, and any on an element, but not those behind its hull of competing phases."]}}